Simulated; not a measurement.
{"material": "amorphous Ta₀.₅Y₀.₅O₁.₂₂N₀.₅₂ on GaN", "family": "amorphous insulators on GaN and silicon carbide", "design": {"channel": "GaN", "host": "Ta", "guest": "Y", "share": 0.5, "nitrogen": 0.3}, "what": "one periodic stack of amorphous Ta₀.₅Y₀.₅O₁.₂₂N₀.₅₂ and GaN(0001), with two interfaces", "formula": "Ga120Ta19Y19H18N142O52", "method": "Quenched from the melt with the learned potential PET-MAD, and partly relaxed in r²SCAN with the channel's inner planes held. The barriers use this stack's line-up, HSE06 edges for the channel, and dielectric-dependent PBE0 edges for the vibrating glass. The channel is two mirrored halves, whose backs are capped with hydrogen and face each other across a gap.", "check_against_measurements": {"summary": "Barriers for holes were compared with 18 photoemission values from three groups, mostly of simple oxides on GaN. A change of insulator within one group's values was 0.63 eV off, against 1.03 eV for predicting no change, but among the metal oxides alone it was hardly better than predicting no change. Barriers for electrons failed the same check (1.6 eV off, no better than no change), and oxynitrides, the interface's own dipole and the other properties are unchecked.", "properties": {"barrier for holes": {"bar": "missed, with an error in a change of 0.63 eV, where 0.5 was allowed and predicting no change gives 1.03", "least_change_taken_as_resolved": "0.65 eV"}}, "failed": {"barrier for electrons": "an error in a change of 1.63 eV, against a bar of 0.50 and 1.60 for predicting no change"}}, "known_limit": "Against 12 measured cases on GaN and SiC, ten of this method's conduction edges were within about 0.8 eV, as often high as low. MgO's was about 3 eV too low, and that of an oxide of Al and Ti 1.5 eV too high. So a change in the barrier for electrons between insulators was no better than predicting none.", "caveats": ["By our own rule, a cell is partly crystallised if its cations' strongest Bragg peak is over half a perfect crystal's. Glassy ones have 0.15 to 0.4 of it, and some lie between.", "The hybrid's gaps of these glasses can miss those of real films by about 2 eV either way. Silica's is 9.9 eV against a measured 8.9 (Afanas'ev and Stesmans, 2000), and MgO's barriers on GaN are 2.3 eV for holes and 0.1 for electrons, against a measured 1.2 and 2.8 (Supardan and colleagues, 2019)."], "against_photoemission": "This very pair wasn't compared. In the check's Ta₂O₅ on GaN, the insulator's conduction edge over the channel's valence edge is 0.78 eV above one group's measured value, and the barrier for holes is 0.44 eV above one group's measured value. Nitrogen moves the valence edge, and this design may miss by another amount.", "quench_ps": 13.8, "partly_crystallised": false, "strongest_bragg_peak_of_the_cations": 0.316, "barriers_ev": {"electrons": 0.657, "holes": 0.345}, "r2scan_gap_at_one_k_point_ev": 2.216, "largest_force_left_ev_angstrom": 0.249, "structure_from_learned_potential": {"lattice_angstrom": [[9.567, 5.524, 0.0], [-9.567, 5.524, 0.0], [0.0, 0.0, 45.256]], "sites_fractional": [["Ga", 0.9963, 0.4981, 0.6192], ["Ga", 0.1667, 0.8414, 0.62], ["Ga", 0.9995, 0.0033, 0.6192], ["Ga", 0.1637, 0.3325, 0.6191], ["Ga", 0.3283, 0.6663, 0.6178], ["Ga", 0.3326, 0.1713, 0.6211], ["Ga", 0.4956, 0.5035, 0.6226], ["Ga", 0.6645, 0.8302, 0.6214], ["Ga", 0.496, 0.9966, 0.6192], ["Ga", 0.6575, 0.337, 0.618], ["Ga", 0.8321, 0.6673, 0.6205], ["Ga", 0.8278, 0.1669, 0.6172], ["N", 0.1609, 0.6702, 0.6058], ["N", 0.3341, 0.0051, 0.6055], ["N", 0.165, 0.1674, 0.6055], ["N", 0.3291, 0.4993, 0.606], ["N", 0.4994, 0.8309, 0.6053], ["N", 0.4927, 0.3378, 0.6049], ["N", 0.6643, 0.6648, 0.6066], ["N", 0.8298, 0.9989, 0.6058], ["N", 0.661, 0.1683, 0.6063], ["N", 0.8304, 0.5003, 0.6055], ["N", 0.9983, 0.8361, 0.6063], ["N", 0.9969, 0.3319, 0.6048], ["Ga", 0.1657, 0.6675, 0.5625], ["Ga", 0.3335, 0.0011, 0.5626], ["Ga", 0.167, 0.1668, 0.5625], ["Ga", 0.3337, 0.4996, 0.5627], ["Ga", 0.5007, 0.833, 0.5624], ["Ga", 0.4982, 0.3341, 0.5625], ["Ga", 0.6659, 0.6658, 0.5633], ["Ga", 0.8326, 0.9989, 0.5626], ["Ga", 0.6655, 0.1669, 0.5624], ["Ga", 0.8332, 0.5005, 0.5625], ["Ga", 0.9998, 0.8334, 0.5628], ["Ga", 0.0002, 0.3334, 0.562], ["N", 0.0, 0.5, 0.5484], ["N", 0.1667, 0.8333, 0.5484], ["N", 0.0, 0.0, 0.5484], ["N", 0.1667, 0.3333, 0.5484], ["N", 0.3333, 0.6667, 0.5484], ["N", 0.3333, 0.1667, 0.5484], ["N", 0.5, 0.5, 0.5484], ["N", 0.6667, 0.8333, 0.5484], ["N", 0.5, 0.0, 0.5484], ["N", 0.6667, 0.3333, 0.5484], ["N", 0.8333, 0.6667, 0.5484], ["N", 0.8333, 0.1667, 0.5484], ["Ga", 0.0, 0.5, 0.5052], ["Ga", 0.1667, 0.8333, 0.5052], ["Ga", 0.0, 0.0, 0.5052], ["Ga", 0.1667, 0.3333, 0.5052], ["Ga", 0.3333, 0.6667, 0.5052], ["Ga", 0.3333, 0.1667, 0.5052], ["Ga", 0.5, 0.5, 0.5052], ["Ga", 0.6667, 0.8333, 0.5052], ["Ga", 0.5, 0.0, 0.5052], ["Ga", 0.6667, 0.3333, 0.5052], ["Ga", 0.8333, 0.6667, 0.5052], ["Ga", 0.8333, 0.1667, 0.5052], ["N", 0.1667, 0.6667, 0.491], ["N", 0.3333, 1.0, 0.491], ["N", 0.1667, 0.1667, 0.491], ["N", 0.3333, 0.5, 0.491], ["N", 0.5, 0.8333, 0.491], ["N", 0.5, 0.3333, 0.491], ["N", 0.6667, 0.6667, 0.491], ["N", 0.8333, 1.0, 0.491], ["N", 0.6667, 0.1667, 0.491], ["N", 0.8333, 0.5, 0.491], ["N", 0.0, 0.8333, 0.491], ["N", 1.0, 0.3333, 0.491], ["Ga", 0.1667, 0.6667, 0.4478], ["Ga", 0.3333, 1.0, 0.4478], ["Ga", 0.1667, 0.1667, 0.4478], ["Ga", 0.3333, 0.5, 0.4478], ["Ga", 0.5, 0.8333, 0.4478], ["Ga", 0.5, 0.3333, 0.4478], ["Ga", 0.6667, 0.6667, 0.4478], ["Ga", 0.8333, 1.0, 0.4478], ["Ga", 0.6667, 0.1667, 0.4478], ["Ga", 0.8333, 0.5, 0.4478], ["Ga", 0.0, 0.8333, 0.4478], ["Ga", 1.0, 0.3333, 0.4478], ["N", 0.0, 0.5, 0.4337], ["N", 0.1667, 0.8333, 0.4337], ["N", 0.0, 0.0, 0.4337], ["N", 0.1667, 0.3333, 0.4337], ["N", 0.3333, 0.6667, 0.4337], ["N", 0.3333, 0.1667, 0.4337], ["N", 0.5, 0.5, 0.4337], ["N", 0.6667, 0.8333, 0.4337], ["N", 0.5, 0.0, 0.4337], ["N", 0.6667, 0.3333, 0.4337], ["N", 0.8333, 0.6667, 0.4337], ["N", 0.8333, 0.1667, 0.4337], ["Ga", 0.0, 0.5, 0.3904], ["Ga", 0.1667, 0.8333, 0.3904], ["Ga", 0.0, 0.0, 0.3904], ["Ga", 0.1667, 0.3333, 0.3904], ["Ga", 0.3333, 0.6667, 0.3904], ["Ga", 0.3333, 0.1667, 0.3904], ["Ga", 0.5, 0.5, 0.3904], ["Ga", 0.6667, 0.8333, 0.3904], ["Ga", 0.5, 0.0, 0.3904], ["Ga", 0.6667, 0.3333, 0.3904], ["Ga", 0.8333, 0.6667, 0.3904], ["Ga", 0.8333, 0.1667, 0.3904], ["N", 0.1667, 0.6667, 0.3763], ["N", 0.3333, 1.0, 0.3763], ["N", 0.1667, 0.1667, 0.3763], ["N", 0.3333, 0.5, 0.3763], ["N", 0.5, 0.8333, 0.3763], ["N", 0.5, 0.3333, 0.3763], ["N", 0.6667, 0.6667, 0.3763], ["N", 0.8333, 1.0, 0.3763], ["N", 0.6667, 0.1667, 0.3763], ["N", 0.8333, 0.5, 0.3763], ["N", 0.0, 0.8333, 0.3763], ["N", 1.0, 0.3333, 0.3763], ["H", 0.3333, 1.0, 0.3537], ["H", 0.1667, 0.1667, 0.3537], ["H", 0.3333, 0.5, 0.3537], ["H", 0.5, 0.8333, 0.3537], ["H", 0.6667, 0.6667, 0.3537], ["H", 0.6667, 0.1667, 0.3537], ["H", 0.8333, 0.5, 0.3537], ["H", 0.0, 0.8333, 0.3537], ["H", 1.0, 0.3333, 0.3537], ["Ga", 0.006, 0.507, 0.0026], ["Ga", 0.1726, 0.8363, 0.9987], ["Ga", 0.0044, 0.0009, 0.999], ["Ga", 0.1744, 0.3391, 0.0017], ["Ga", 0.3381, 0.6728, 0.0011], ["Ga", 0.3342, 0.1656, 0.9986], ["Ga", 0.5032, 0.5009, 0.9977], ["Ga", 0.6692, 0.828, 0.9988], ["Ga", 0.506, 0.0039, 0.9976], ["Ga", 0.6702, 0.335, 0.008], ["Ga", 0.8364, 0.6708, 0.9995], ["Ga", 0.8447, 0.1724, 0.9981], ["N", 0.1715, 0.6717, 0.0153], ["N", 0.3401, 0.004, 0.0136], ["N", 0.1706, 0.1687, 0.0141], ["N", 0.342, 0.5064, 0.0144], ["N", 0.5077, 0.8393, 0.0138], ["N", 0.5012, 0.3336, 0.0137], ["N", 0.6686, 0.664, 0.0142], ["N", 0.836, 0.001, 0.0128], ["N", 0.6742, 0.1688, 0.0134], ["N", 0.836, 0.5043, 0.0145], ["N", 0.0038, 0.8337, 0.0137], ["N", 0.0041, 0.3372, 0.0151], ["Ga", 0.1682, 0.6683, 0.0579], ["Ga", 0.3343, 0.0005, 0.0567], ["Ga", 0.1668, 0.1663, 0.0572], ["Ga", 0.3349, 0.5013, 0.0574], ["Ga", 0.5016, 0.8344, 0.0569], ["Ga", 0.4976, 0.3334, 0.0578], ["Ga", 0.6666, 0.6664, 0.0571], ["Ga", 0.8337, 0.9998, 0.0565], ["Ga", 0.6674, 0.1641, 0.0577], ["Ga", 0.8353, 0.5027, 0.0585], ["Ga", 0.0011, 0.8338, 0.0569], ["Ga", 0.0001, 0.333, 0.0577], ["N", 0.0, 0.5, 0.0715], ["N", 0.1667, 0.8333, 0.0715], ["N", 0.0, 0.0, 0.0715], ["N", 0.1667, 0.3333, 0.0715], ["N", 0.3333, 0.6667, 0.0715], ["N", 0.3333, 0.1667, 0.0715], ["N", 0.5, 0.5, 0.0715], ["N", 0.6667, 0.8333, 0.0715], ["N", 0.5, 0.0, 0.0715], ["N", 0.6667, 0.3333, 0.0715], ["N", 0.8333, 0.6667, 0.0715], ["N", 0.8333, 0.1667, 0.0715], ["Ga", 0.0, 0.5, 0.1148], ["Ga", 0.1667, 0.8333, 0.1148], ["Ga", 0.0, 0.0, 0.1148], ["Ga", 0.1667, 0.3333, 0.1148], ["Ga", 0.3333, 0.6667, 0.1148], ["Ga", 0.3333, 0.1667, 0.1148], ["Ga", 0.5, 0.5, 0.1148], ["Ga", 0.6667, 0.8333, 0.1148], ["Ga", 0.5, 0.0, 0.1148], ["Ga", 0.6667, 0.3333, 0.1148], ["Ga", 0.8333, 0.6667, 0.1148], ["Ga", 0.8333, 0.1667, 0.1148], ["N", 0.1667, 0.6667, 0.1289], ["N", 0.3333, 1.0, 0.1289], ["N", 0.1667, 0.1667, 0.1289], ["N", 0.3333, 0.5, 0.1289], ["N", 0.5, 0.8333, 0.1289], ["N", 0.5, 0.3333, 0.1289], ["N", 0.6667, 0.6667, 0.1289], ["N", 0.8333, 1.0, 0.1289], ["N", 0.6667, 0.1667, 0.1289], ["N", 0.8333, 0.5, 0.1289], ["N", 0.0, 0.8333, 0.1289], ["N", 1.0, 0.3333, 0.1289], ["Ga", 0.1667, 0.6667, 0.1722], ["Ga", 0.3333, 1.0, 0.1722], ["Ga", 0.1667, 0.1667, 0.1722], ["Ga", 0.3333, 0.5, 0.1722], ["Ga", 0.5, 0.8333, 0.1722], ["Ga", 0.5, 0.3333, 0.1722], ["Ga", 0.6667, 0.6667, 0.1722], ["Ga", 0.8333, 1.0, 0.1722], ["Ga", 0.6667, 0.1667, 0.1722], ["Ga", 0.8333, 0.5, 0.1722], ["Ga", 0.0, 0.8333, 0.1722], ["Ga", 1.0, 0.3333, 0.1722], ["N", 0.0, 0.5, 0.1863], ["N", 0.1667, 0.8333, 0.1863], ["N", 0.0, 0.0, 0.1863], ["N", 0.1667, 0.3333, 0.1863], ["N", 0.3333, 0.6667, 0.1863], ["N", 0.3333, 0.1667, 0.1863], ["N", 0.5, 0.5, 0.1863], ["N", 0.6667, 0.8333, 0.1863], ["N", 0.5, 0.0, 0.1863], ["N", 0.6667, 0.3333, 0.1863], ["N", 0.8333, 0.6667, 0.1863], ["N", 0.8333, 0.1667, 0.1863], ["Ga", 0.0, 0.5, 0.2296], ["Ga", 0.1667, 0.8333, 0.2296], ["Ga", 0.0, 0.0, 0.2296], ["Ga", 0.1667, 0.3333, 0.2296], ["Ga", 0.3333, 0.6667, 0.2296], ["Ga", 0.3333, 0.1667, 0.2296], ["Ga", 0.5, 0.5, 0.2296], ["Ga", 0.6667, 0.8333, 0.2296], ["Ga", 0.5, 0.0, 0.2296], ["Ga", 0.6667, 0.3333, 0.2296], ["Ga", 0.8333, 0.6667, 0.2296], ["Ga", 0.8333, 0.1667, 0.2296], ["N", 0.1667, 0.6667, 0.2437], ["N", 0.3333, 1.0, 0.2437], ["N", 0.1667, 0.1667, 0.2437], ["N", 0.3333, 0.5, 0.2437], ["N", 0.5, 0.8333, 0.2437], ["N", 0.5, 0.3333, 0.2437], ["N", 0.6667, 0.6667, 0.2437], ["N", 0.8333, 1.0, 0.2437], ["N", 0.6667, 0.1667, 0.2437], ["N", 0.8333, 0.5, 0.2437], ["N", 0.0, 0.8333, 0.2437], ["N", 1.0, 0.3333, 0.2437], ["H", 0.3333, 1.0, 0.2662], ["H", 0.1667, 0.1667, 0.2662], ["H", 0.3333, 0.5, 0.2662], ["H", 0.5, 0.8333, 0.2662], ["H", 0.6667, 0.6667, 0.2662], ["H", 0.6667, 0.1667, 0.2662], ["H", 0.8333, 0.5, 0.2662], ["H", 0.0, 0.8333, 0.2662], ["H", 1.0, 0.3333, 0.2662], ["N", 0.6314, 0.332, 0.7129], ["N", 0.6857, 0.4476, 0.9105], ["Ta", 0.9892, 0.1638, 0.7997], ["Ta", 0.486, 0.3473, 0.6854], ["N", 0.9137, 0.2798, 0.7908], ["Ta", 0.0984, 0.5373, 0.8789], ["O", 0.3377, 0.1803, 0.9577], ["Y", 0.4339, 0.8692, 0.7553], ["O", 0.6078, 0.3608, 0.8213], ["O", 0.3407, 0.2658, 0.898], ["O", 0.7999, 0.7614, 0.8114], ["Y", 0.0367, 0.6999, 0.7428], ["N", 0.343, 0.2033, 0.722], ["O", 0.9924, 0.2957, 0.7109], ["O", 0.8637, 0.028, 0.7087], ["N", 0.1804, 0.364, 0.9604], ["O", 0.8158, 0.1441, 0.6596], ["N", 0.5401, 0.4935, 0.7225], ["N", 0.1933, 0.8394, 0.9576], ["Ta", 0.4725, 0.1705, 0.8037], ["O", 0.0834, 0.1591, 0.8362], ["N", 0.5165, 0.4982, 0.9559], ["N", 0.1259, 0.4173, 0.9061], ["O", 0.1397, 0.6841, 0.7017], ["N", 0.521, 0.0116, 0.9549], ["Ta", 0.322, 0.8147, 0.6834], ["O", 0.1439, 0.2438, 0.7728], ["Ta", 0.6247, 0.5495, 0.8215], ["Ta", 0.8451, 0.5565, 0.8834], ["Y", 0.0188, 0.8324, 0.9304], ["O", 0.8877, 0.4722, 0.7317], ["O", 0.8425, 0.5625, 0.7818], ["N", 0.911, 0.4257, 0.8659], ["Ta", 0.6175, 0.9444, 0.8203], ["O", 0.8543, 0.6737, 0.6611], ["O", 0.9293, 0.0054, 0.775], ["O", 0.8223, 0.6659, 0.7294], ["Y", 0.7077, 0.99, 0.9372], ["Y", 0.8317, 0.2618, 0.7455], ["O", 0.3526, 0.994, 0.9055], ["O", 0.2968, 0.5282, 0.7941], ["O", 0.3919, 0.8316, 0.8077], ["Y", 0.2986, 0.885, 0.8642], ["O", 0.3594, 0.2521, 0.795], ["Ta", 0.2369, 0.0351, 0.6927], ["Ta", 0.0239, 0.3693, 0.9441], ["O", 0.2977, 0.6563, 0.6581], ["N", 0.0546, 0.6703, 0.8953], ["Ta", 0.3521, 0.8626, 0.9373], ["Y", 0.9189, 0.9374, 0.8635], ["Ta", 0.2384, 0.6485, 0.8046], ["Y", 0.3041, 0.2546, 0.8503], ["Y", 0.8263, 0.392, 0.818], ["O", 0.3689, 0.0917, 0.8395], ["Y", 0.7512, 0.8004, 0.7648], ["Y", 0.1481, 0.4925, 0.6905], ["Ta", 0.4916, 0.1568, 0.7339], ["O", 0.0556, 0.8406, 0.7805], ["Y", 0.4793, 0.2234, 0.9226], ["N", 0.3693, 0.983, 0.7095], ["Ta", 0.9588, 0.7289, 0.814], ["O", 0.002, 0.5089, 0.9617], ["O", 0.0078, 0.0233, 0.6614], ["N", 0.8708, 0.1891, 0.9552], ["O", 0.6241, 0.0743, 0.733], ["O", 0.8332, 0.6703, 0.9578], ["O", 0.0562, 0.0136, 0.8986], ["O", 0.6294, 0.2904, 0.7679], ["N", 0.0773, 0.9335, 0.7181], ["O", 0.5827, 0.7529, 0.839], ["O", 0.4564, 0.4715, 0.841], ["Ta", 0.4947, 0.6177, 0.7011], ["O", 0.2162, 0.6963, 0.7647], ["O", 0.0651, 0.8581, 0.8435], ["O", 0.3478, 0.6971, 0.9603], ["O", 0.6152, 0.879, 0.7802], ["O", 0.4865, 0.9529, 0.6589], ["O", 0.1329, 0.3174, 0.6604], ["O", 0.6361, 0.3643, 0.6579], ["O", 0.5517, 0.6332, 0.9019], ["O", 0.6657, 0.7765, 0.7185], ["O", 0.836, 0.7283, 0.8982], ["O", 0.8092, 0.0245, 0.8281], ["Y", 0.6439, 0.9592, 0.6922], ["O", 0.7219, 0.9209, 0.8917], ["Ta", 0.6932, 0.4834, 0.7482], ["Y", 0.8304, 0.4907, 0.6841], ["N", 0.4832, 0.5095, 0.6653], ["O", 0.5221, 0.9338, 0.8579], ["O", 0.6217, 0.1173, 0.8123], ["O", 0.6778, 0.8231, 0.6619], ["N", 0.4371, 0.7769, 0.7091], ["Y", 0.3587, 0.4175, 0.7617], ["Ta", 0.6719, 0.5973, 0.931], ["Ta", 0.5433, 0.7806, 0.8794], ["O", 0.2414, 0.6441, 0.8495], ["O", 0.3138, 0.5059, 0.7201], ["O", 0.6755, 0.8092, 0.9581], ["N", 0.3858, 0.0461, 0.77], ["N", 0.3844, 0.7551, 0.9025], ["N", 0.3358, 0.1929, 0.6626], ["Ta", 0.9705, 0.1647, 0.6802], ["O", 0.0225, 0.9981, 0.9588], ["Y", 0.1657, 0.1782, 0.932], ["O", 0.2007, 0.8886, 0.6607], ["Y", 0.1674, 0.0579, 0.7614], ["Y", 0.3576, 0.5502, 0.9313], ["Y", 0.864, 0.8305, 0.6918], ["N", 0.8019, 0.5828, 0.8437], ["N", 0.5939, 0.546, 0.7788], ["O", 0.9766, 0.4645, 0.6591], ["O", 0.046, 0.6079, 0.8138]]}, "structure_after_r2scan": {"lattice_angstrom": [[9.567, 5.524, 0.0], [-9.567, 5.524, 0.0], [0.0, 0.0, 45.256]], "sites_fractional": [["Ga", 0.996, 0.4977, 0.6193], ["Ga", 0.168, 0.8399, 0.6202], ["Ga", 0.0002, 0.001, 0.619], ["Ga", 0.1633, 0.3324, 0.6189], ["Ga", 0.3288, 0.6639, 0.6187], ["Ga", 0.3323, 0.17, 0.6214], ["Ga", 0.4963, 0.5025, 0.6232], ["Ga", 0.6657, 0.8297, 0.6216], ["Ga", 0.4966, 0.9954, 0.6191], ["Ga", 0.6575, 0.3354, 0.6186], ["Ga", 0.8324, 0.6658, 0.6203], ["Ga", 0.8306, 0.1682, 0.6184], ["N", 0.1628, 0.6693, 0.6061], ["N", 0.3347, 0.0044, 0.6056], ["N", 0.1652, 0.1666, 0.6055], ["N", 0.3305, 0.4986, 0.6061], ["N", 0.4993, 0.8289, 0.6055], ["N", 0.4933, 0.3371, 0.6054], ["N", 0.6645, 0.664, 0.6066], ["N", 0.8312, 0.9995, 0.6062], ["N", 0.6626, 0.1675, 0.6067], ["N", 0.8294, 0.4985, 0.6055], ["N", 0.9995, 0.8346, 0.6062], ["N", 0.9971, 0.3322, 0.6047], ["Ga", 0.1661, 0.6674, 0.5628], ["Ga", 0.3336, 0.0012, 0.5627], ["Ga", 0.1671, 0.1668, 0.5626], ["Ga", 0.3339, 0.4996, 0.5629], ["Ga", 0.5005, 0.8325, 0.5627], ["Ga", 0.4983, 0.3342, 0.5628], ["Ga", 0.6657, 0.6657, 0.5634], ["Ga", 0.8327, 0.9992, 0.5628], ["Ga", 0.666, 0.1669, 0.5627], ["Ga", 0.8328, 0.5001, 0.5626], ["Ga", 1.0, 0.8333, 0.5628], ["Ga", 0.9999, 0.3333, 0.5621], ["N", 0.0, 0.5, 0.5484], ["N", 0.1667, 0.8333, 0.5484], ["N", 0.0, 0.0, 0.5484], ["N", 0.1667, 0.3333, 0.5484], ["N", 0.3333, 0.6667, 0.5484], ["N", 0.3333, 0.1667, 0.5484], ["N", 0.5, 0.5, 0.5484], ["N", 0.6667, 0.8333, 0.5484], ["N", 0.5, 0.0, 0.5484], ["N", 0.6667, 0.3333, 0.5484], ["N", 0.8333, 0.6667, 0.5484], ["N", 0.8333, 0.1667, 0.5484], ["Ga", 0.0, 0.5, 0.5052], ["Ga", 0.1667, 0.8333, 0.5052], ["Ga", 0.0, 0.0, 0.5052], ["Ga", 0.1667, 0.3333, 0.5052], ["Ga", 0.3333, 0.6667, 0.5052], ["Ga", 0.3333, 0.1667, 0.5052], ["Ga", 0.5, 0.5, 0.5052], ["Ga", 0.6667, 0.8333, 0.5052], ["Ga", 0.5, 0.0, 0.5052], ["Ga", 0.6667, 0.3333, 0.5052], ["Ga", 0.8333, 0.6667, 0.5052], ["Ga", 0.8333, 0.1667, 0.5052], ["N", 0.1667, 0.6667, 0.491], ["N", 0.3333, 1.0, 0.491], ["N", 0.1667, 0.1667, 0.491], ["N", 0.3333, 0.5, 0.491], ["N", 0.5, 0.8333, 0.491], ["N", 0.5, 0.3333, 0.491], ["N", 0.6667, 0.6667, 0.491], ["N", 0.8333, 1.0, 0.491], ["N", 0.6667, 0.1667, 0.491], ["N", 0.8333, 0.5, 0.491], ["N", 0.0, 0.8333, 0.491], ["N", 1.0, 0.3333, 0.491], ["Ga", 0.1667, 0.6667, 0.4478], ["Ga", 0.3333, 1.0, 0.4478], ["Ga", 0.1667, 0.1667, 0.4478], ["Ga", 0.3333, 0.5, 0.4478], ["Ga", 0.5, 0.8333, 0.4478], ["Ga", 0.5, 0.3333, 0.4478], ["Ga", 0.6667, 0.6667, 0.4478], ["Ga", 0.8333, 1.0, 0.4478], ["Ga", 0.6667, 0.1667, 0.4478], ["Ga", 0.8333, 0.5, 0.4478], ["Ga", 0.0, 0.8333, 0.4478], ["Ga", 1.0, 0.3333, 0.4478], ["N", 0.0, 0.5, 0.4337], ["N", 0.1667, 0.8333, 0.4337], ["N", 0.0, 0.0, 0.4337], ["N", 0.1667, 0.3333, 0.4337], ["N", 0.3333, 0.6667, 0.4337], ["N", 0.3333, 0.1667, 0.4337], ["N", 0.5, 0.5, 0.4337], ["N", 0.6667, 0.8333, 0.4337], ["N", 0.5, 0.0, 0.4337], ["N", 0.6667, 0.3333, 0.4337], ["N", 0.8333, 0.6667, 0.4337], ["N", 0.8333, 0.1667, 0.4337], ["Ga", 0.0, 0.5, 0.3904], ["Ga", 0.1667, 0.8333, 0.3904], ["Ga", 0.0, 0.0, 0.3904], ["Ga", 0.1667, 0.3333, 0.3904], ["Ga", 0.3333, 0.6667, 0.3904], ["Ga", 0.3333, 0.1667, 0.3904], ["Ga", 0.5, 0.5, 0.3904], ["Ga", 0.6667, 0.8333, 0.3904], ["Ga", 0.5, 0.0, 0.3904], ["Ga", 0.6667, 0.3333, 0.3904], ["Ga", 0.8333, 0.6667, 0.3904], ["Ga", 0.8333, 0.1667, 0.3904], ["N", 0.1667, 0.6667, 0.3763], ["N", 0.3333, 1.0, 0.3763], ["N", 0.1667, 0.1667, 0.3763], ["N", 0.3333, 0.5, 0.3763], ["N", 0.5, 0.8333, 0.3763], ["N", 0.5, 0.3333, 0.3763], ["N", 0.6667, 0.6667, 0.3763], ["N", 0.8333, 1.0, 0.3763], ["N", 0.6667, 0.1667, 0.3763], ["N", 0.8333, 0.5, 0.3763], ["N", 0.0, 0.8333, 0.3763], ["N", 1.0, 0.3333, 0.3763], ["H", 0.3333, 1.0, 0.3537], ["H", 0.1667, 0.1667, 0.3537], ["H", 0.3333, 0.5, 0.3537], ["H", 0.5, 0.8333, 0.3537], ["H", 0.6667, 0.6667, 0.3537], ["H", 0.6667, 0.1667, 0.3537], ["H", 0.8333, 0.5, 0.3537], ["H", 0.0, 0.8333, 0.3537], ["H", 1.0, 0.3333, 0.3537], ["Ga", 0.0041, 0.5043, 0.0025], ["Ga", 0.1703, 0.8333, 0.9984], ["Ga", 0.0016, 0.9972, 0.999], ["Ga", 0.1718, 0.3362, 0.0013], ["Ga", 0.3359, 0.6698, 0.0014], ["Ga", 0.3324, 0.1634, 0.9987], ["Ga", 0.5017, 0.4995, 0.9981], ["Ga", 0.6672, 0.8281, 0.9991], ["Ga", 0.5023, 0.0005, 0.9974], ["Ga", 0.6684, 0.3334, 0.0075], ["Ga", 0.8332, 0.6683, 0.9994], ["Ga", 0.8412, 0.1689, 0.9978], ["N", 0.1696, 0.6689, 0.0153], ["N", 0.3374, 0.0013, 0.0136], ["N", 0.1684, 0.166, 0.014], ["N", 0.3393, 0.5035, 0.0145], ["N", 0.5049, 0.837, 0.0141], ["N", 0.4995, 0.3316, 0.0139], ["N", 0.6672, 0.6636, 0.0143], ["N", 0.835, 0.9996, 0.0131], ["N", 0.6712, 0.1664, 0.0131], ["N", 0.8344, 0.5025, 0.0145], ["N", 0.0017, 0.8306, 0.0138], ["N", 0.0017, 0.3343, 0.015], ["Ga", 0.1679, 0.6681, 0.0577], ["Ga", 0.3339, 1.0, 0.0565], ["Ga", 0.1665, 0.166, 0.057], ["Ga", 0.3344, 0.5009, 0.0573], ["Ga", 0.5012, 0.8342, 0.0569], ["Ga", 0.4974, 0.3331, 0.0577], ["Ga", 0.6665, 0.6665, 0.057], ["Ga", 0.8337, 0.9997, 0.0564], ["Ga", 0.6671, 0.1638, 0.0574], ["Ga", 0.835, 0.5025, 0.0583], ["Ga", 0.0008, 0.8334, 0.0568], ["Ga", 0.9999, 0.3326, 0.0575], ["N", 0.0, 0.5, 0.0715], ["N", 0.1667, 0.8333, 0.0715], ["N", 0.0, 0.0, 0.0715], ["N", 0.1667, 0.3333, 0.0715], ["N", 0.3333, 0.6667, 0.0715], ["N", 0.3333, 0.1667, 0.0715], ["N", 0.5, 0.5, 0.0715], ["N", 0.6667, 0.8333, 0.0715], ["N", 0.5, 0.0, 0.0715], ["N", 0.6667, 0.3333, 0.0715], ["N", 0.8333, 0.6667, 0.0715], ["N", 0.8333, 0.1667, 0.0715], ["Ga", 0.0, 0.5, 0.1148], ["Ga", 0.1667, 0.8333, 0.1148], ["Ga", 0.0, 0.0, 0.1148], ["Ga", 0.1667, 0.3333, 0.1148], ["Ga", 0.3333, 0.6667, 0.1148], ["Ga", 0.3333, 0.1667, 0.1148], ["Ga", 0.5, 0.5, 0.1148], ["Ga", 0.6667, 0.8333, 0.1148], ["Ga", 0.5, 0.0, 0.1148], ["Ga", 0.6667, 0.3333, 0.1148], ["Ga", 0.8333, 0.6667, 0.1148], ["Ga", 0.8333, 0.1667, 0.1148], ["N", 0.1667, 0.6667, 0.1289], ["N", 0.3333, 1.0, 0.1289], ["N", 0.1667, 0.1667, 0.1289], ["N", 0.3333, 0.5, 0.1289], ["N", 0.5, 0.8333, 0.1289], ["N", 0.5, 0.3333, 0.1289], ["N", 0.6667, 0.6667, 0.1289], ["N", 0.8333, 1.0, 0.1289], ["N", 0.6667, 0.1667, 0.1289], ["N", 0.8333, 0.5, 0.1289], ["N", 0.0, 0.8333, 0.1289], ["N", 1.0, 0.3333, 0.1289], ["Ga", 0.1667, 0.6667, 0.1722], ["Ga", 0.3333, 1.0, 0.1722], ["Ga", 0.1667, 0.1667, 0.1722], ["Ga", 0.3333, 0.5, 0.1722], ["Ga", 0.5, 0.8333, 0.1722], ["Ga", 0.5, 0.3333, 0.1722], ["Ga", 0.6667, 0.6667, 0.1722], ["Ga", 0.8333, 1.0, 0.1722], ["Ga", 0.6667, 0.1667, 0.1722], ["Ga", 0.8333, 0.5, 0.1722], ["Ga", 0.0, 0.8333, 0.1722], ["Ga", 1.0, 0.3333, 0.1722], ["N", 0.0, 0.5, 0.1863], ["N", 0.1667, 0.8333, 0.1863], ["N", 0.0, 0.0, 0.1863], ["N", 0.1667, 0.3333, 0.1863], ["N", 0.3333, 0.6667, 0.1863], ["N", 0.3333, 0.1667, 0.1863], ["N", 0.5, 0.5, 0.1863], ["N", 0.6667, 0.8333, 0.1863], ["N", 0.5, 0.0, 0.1863], ["N", 0.6667, 0.3333, 0.1863], ["N", 0.8333, 0.6667, 0.1863], ["N", 0.8333, 0.1667, 0.1863], ["Ga", 0.0, 0.5, 0.2296], ["Ga", 0.1667, 0.8333, 0.2296], ["Ga", 0.0, 0.0, 0.2296], ["Ga", 0.1667, 0.3333, 0.2296], ["Ga", 0.3333, 0.6667, 0.2296], ["Ga", 0.3333, 0.1667, 0.2296], ["Ga", 0.5, 0.5, 0.2296], ["Ga", 0.6667, 0.8333, 0.2296], ["Ga", 0.5, 0.0, 0.2296], ["Ga", 0.6667, 0.3333, 0.2296], ["Ga", 0.8333, 0.6667, 0.2296], ["Ga", 0.8333, 0.1667, 0.2296], ["N", 0.1667, 0.6667, 0.2437], ["N", 0.3333, 1.0, 0.2437], ["N", 0.1667, 0.1667, 0.2437], ["N", 0.3333, 0.5, 0.2437], ["N", 0.5, 0.8333, 0.2437], ["N", 0.5, 0.3333, 0.2437], ["N", 0.6667, 0.6667, 0.2437], ["N", 0.8333, 1.0, 0.2437], ["N", 0.6667, 0.1667, 0.2437], ["N", 0.8333, 0.5, 0.2437], ["N", 0.0, 0.8333, 0.2437], ["N", 1.0, 0.3333, 0.2437], ["H", 0.3333, 1.0, 0.2662], ["H", 0.1667, 0.1667, 0.2662], ["H", 0.3333, 0.5, 0.2662], ["H", 0.5, 0.8333, 0.2662], ["H", 0.6667, 0.6667, 0.2662], ["H", 0.6667, 0.1667, 0.2662], ["H", 0.8333, 0.5, 0.2662], ["H", 0.0, 0.8333, 0.2662], ["H", 1.0, 0.3333, 0.2662], ["N", 0.6276, 0.3327, 0.7148], ["N", 0.6757, 0.4291, 0.911], ["Ta", 0.978, 0.1524, 0.8004], ["Ta", 0.4802, 0.3411, 0.6857], ["N", 0.9005, 0.2649, 0.7905], ["Ta", 0.0785, 0.5171, 0.8775], ["O", 0.3331, 0.1712, 0.958], ["Y", 0.4212, 0.8616, 0.755], ["O", 0.5858, 0.3514, 0.8228], ["O", 0.331, 0.252, 0.8989], ["O", 0.7965, 0.7555, 0.8114], ["Y", 0.0263, 0.6757, 0.7426], ["N", 0.3355, 0.1934, 0.7222], ["O", 0.0374, 0.2738, 0.7135], ["O", 0.8552, 0.0231, 0.7087], ["N", 0.1736, 0.3547, 0.96], ["O", 0.8275, 0.1501, 0.6608], ["N", 0.519, 0.4827, 0.7245], ["N", 0.185, 0.8266, 0.9574], ["Ta", 0.4568, 0.165, 0.8043], ["O", 0.0688, 0.1459, 0.8374], ["N", 0.5121, 0.494, 0.9566], ["N", 0.1159, 0.4082, 0.9057], ["O", 0.1509, 0.6907, 0.7032], ["N", 0.5119, 0.0017, 0.9547], ["Ta", 0.3246, 0.8091, 0.6831], ["O", 0.1286, 0.2305, 0.7727], ["Ta", 0.6069, 0.5497, 0.8236], ["Ta", 0.8298, 0.5376, 0.8821], ["Y", 0.0099, 0.8184, 0.9295], ["O", 0.9376, 0.4493, 0.7236], ["O", 0.8315, 0.5467, 0.7781], ["N", 0.8908, 0.4057, 0.8648], ["Ta", 0.6069, 0.9429, 0.8199], ["O", 0.8515, 0.6688, 0.6605], ["O", 0.9177, 0.9961, 0.7749], ["O", 0.8157, 0.6258, 0.724], ["Y", 0.7003, 0.9851, 0.9352], ["Y", 0.8588, 0.2413, 0.7421], ["O", 0.3406, 0.9768, 0.9054], ["O", 0.276, 0.5088, 0.7962], ["O", 0.382, 0.8199, 0.8088], ["Y", 0.2931, 0.8719, 0.8633], ["O", 0.3326, 0.2326, 0.7976], ["Ta", 0.2336, 0.0258, 0.6935], ["Ta", 0.0175, 0.3608, 0.9438], ["O", 0.2988, 0.6475, 0.6594], ["N", 0.0354, 0.6453, 0.8958], ["Ta", 0.3447, 0.8507, 0.9373], ["Y", 0.9095, 0.9257, 0.8626], ["Ta", 0.2257, 0.6367, 0.8049], ["Y", 0.2918, 0.2417, 0.8511], ["Y", 0.8027, 0.3755, 0.816], ["O", 0.36, 0.0781, 0.8406], ["Y", 0.7359, 0.7957, 0.7667], ["Y", 0.127, 0.4823, 0.6928], ["Ta", 0.4884, 0.1504, 0.7344], ["O", 0.044, 0.8243, 0.7797], ["Y", 0.4709, 0.2058, 0.9221], ["N", 0.3687, 0.9771, 0.71], ["Ta", 0.949, 0.7163, 0.8136], ["O", 0.998, 0.5007, 0.9619], ["O", 0.0114, 0.0124, 0.6615], ["N", 0.8614, 0.1823, 0.9551], ["O", 0.6295, 0.0806, 0.7327], ["O", 0.8249, 0.6616, 0.958], ["O", 0.0446, 0.9986, 0.8987], ["O", 0.601, 0.2878, 0.7697], ["N", 0.0711, 0.9232, 0.718], ["O", 0.5776, 0.7301, 0.8384], ["O", 0.4384, 0.4595, 0.844], ["Ta", 0.4853, 0.614, 0.7022], ["O", 0.2102, 0.6863, 0.765], ["O", 0.0567, 0.841, 0.8433], ["O", 0.3419, 0.6879, 0.9607], ["O", 0.602, 0.8731, 0.78], ["O", 0.488, 0.9526, 0.6587], ["O", 0.1291, 0.3154, 0.6594], ["O", 0.6313, 0.3544, 0.6587], ["O", 0.5462, 0.6182, 0.9021], ["O", 0.6645, 0.7604, 0.7196], ["O", 0.8254, 0.7099, 0.8982], ["O", 0.7963, 0.0104, 0.828], ["Y", 0.6469, 0.9634, 0.6914], ["O", 0.7162, 0.9045, 0.891], ["Ta", 0.6686, 0.473, 0.7491], ["Y", 0.8231, 0.485, 0.685], ["N", 0.484, 0.5058, 0.6663], ["O", 0.5172, 0.9175, 0.8578], ["O", 0.6133, 0.1141, 0.8133], ["O", 0.6817, 0.8246, 0.662], ["N", 0.4464, 0.7811, 0.7092], ["Y", 0.3387, 0.4075, 0.7618], ["Ta", 0.6649, 0.5813, 0.9306], ["Ta", 0.5382, 0.7626, 0.8788], ["O", 0.2278, 0.6356, 0.8498], ["O", 0.3061, 0.5126, 0.7215], ["O", 0.6715, 0.8145, 0.9588], ["N", 0.3791, 0.0382, 0.7702], ["N", 0.3874, 0.7477, 0.9032], ["N", 0.3333, 0.1865, 0.6631], ["Ta", 0.9814, 0.1545, 0.6801], ["O", 0.0169, 0.986, 0.959], ["Y", 0.1582, 0.1648, 0.9321], ["O", 0.2027, 0.882, 0.6608], ["Y", 0.1556, 0.0439, 0.7615], ["Y", 0.3512, 0.5409, 0.931], ["Y", 0.8565, 0.818, 0.6922], ["N", 0.7871, 0.5695, 0.8424], ["N", 0.5779, 0.5416, 0.7809], ["O", 0.9747, 0.4675, 0.6589], ["O", 0.0301, 0.5898, 0.8127]]}, "definitions": "The barrier for holes is the channel's valence edge less the insulator's, and that for electrons is the insulator's conduction edge less the channel's. By our own rule, the glass's valence edge passes over one filled level for every 20 anions, which in oxides usually puts it 0.2 to 0.7 eV under the highest, and with nitrogen can put it further. Its conduction edge passes over up to as many empty levels that are spread over fewer than ten atoms.", "run_times": ["r²SCAN and HSE06 on the channel's crystal (4 atoms): 11 s on 16 vCPUs (Intel Xeon).", "melt, quench and vibrations of the glass with PET-MAD, 6 runs (104 atoms): 2,292 to 4,140 s each on 4 vCPUs (AMD EPYC).", "r²SCAN relaxation of the glass in the DFT code, 6 runs (104 atoms): 187 to 1,964 s each on 16 vCPUs (AMD EPYC, Intel Xeon).", "levels of the glass in the DFT code, once with HSE06 and twice with dielectric-dependent PBE0, 6 runs (104 atoms): 296 to 959 s each on 16 vCPUs (AMD EPYC, Intel Xeon).", "melt and quench of the insulator on the channel with PET-MAD, 10 runs (280 atoms): 1,404 to 2,167 s each on 16 vCPUs (AMD EPYC).", "r²SCAN relaxation of the stack in the DFT code, 10 runs (370 atoms): 346 to 1,649 s each on 16 vCPUs (AMD EPYC, Intel Xeon)."]}